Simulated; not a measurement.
{"formula": "CaYAgZn", "space_group": "P4mm", "property": "Bader charges", "method": {"name": "r²SCAN, with Bader's analysis of the density", "program": "our DFT code", "known_error": "In our tests on over 100 crystals, our DFT code's and VASP's mean charges of an element differed by 0.01 e in the median, and by about 0.3 e at most, in perchlorates, where our DFT code's match a calculation with all the electrons."}, "notes": ["A Bader charge is not an oxidation state: in a salt it's usually smaller, and in an alloy it also counts how the atoms share the space.", "Our own script averages the atoms' charges, and gives any maximum of the density on a bond between two like atoms of a non-metal or metalloid to those atoms.", "Electrons between the atoms, as in an electride, count as an atom's unless the density has a maximum there."], "values": {"mean_charges_e": {"Ca": 1.32, "Y": 1.52, "Ag": -1.46, "Zn": -1.38}, "mean_basin_volumes_Å3": {"Ca": 15.5, "Y": 17.4, "Ag": 32.8, "Zn": 30.3}}, "structure": {"cell": {"a": 3.622, "c": 7.307}, "sites": [["Ca", "1a", 0, 0, 0], ["Y", "1a", 0, 0, 0.4904], ["Ag", "1b", 0.5, 0.5, 0.7266], ["Zn", "1b", 0.5, 0.5, 0.2664]], "relaxed_in": "r²SCAN", "starting_structure": "a calculated one from the Alexandria database"}, "ground_state": {"method": "r²SCAN", "program": "our DFT code", "energy_above_hull_meV_per_atom": 35, "magnetic_order": "none"}, "run_times": {"this_property": ["Our DFT code, r²SCAN single point with Bader charges (4 atoms, 2,250 k-points): 29 s on 4 vCPUs (AMD EPYC)."]}}